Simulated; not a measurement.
{"material": "amorphous Hf₇₆Sc₁₈Zr₆ oxide", "family": "amorphous high-κ oxides", "design": {"base": "Hf", "second": "Zr", "second_percent": 6, "third": "Sc", "third_percent": 18, "fourth": null, "fourth_percent": 0, "nitrogen": 0}, "nominal_atomic_percent": {"Hf": 26.12, "O": 65.64, "Sc": 6.19, "Zr": 2.06}, "method": "One cell of this glass, which learned potentials quenched from the melt and DFT then relaxed. One cell's values scatter about the glass's. Springs kept the hot anions from pairing. So fast a quench leaves more disorder than a real glass has, and the composition may really crystallise or unmix. VASP then calculated the cells in r²SCAN+rVV10 at one k-point, without spin. A cell counts as relaxed if no force is over 0.15 eV/Å. A learned potential proposes how the ions follow a strain or a field, and directions in which it slides are pinned. That can leave one cell's modulus a fifth too high. The moduli are Voigt's averages, an upper bound. Neighbours are counted within 1.32 times the cation's usual distance to its three nearest anions, and their means are over the cations. The mean bond length averages each kind of bond's median. The formation energy is from the elements' crystals and molecules, whose runs had their own cutoff and k-meshes, with no correction. The electrons' responses are plain r²SCAN's. The spectrum is of independent electrons on a finer mesh, with the empty bands raised by HSE06's shift. Tauc's line is fitted where α is 30,000 to 200,000 per cm, and no gap is given where it ends well below the cells' lowest transitions. The index is at 633 nm, from ε∞ in a finite field, with that spectrum's dispersion.", "check_against_measurements": {"summary": "Against measurements on dense films and bulk glasses of oxides and oxynitrides, this method's mean error, and its root-mean-square error in a change, were: density 1% low and 5% (45 cases); Young's modulus 18% low and 21% (29 cases); index 1% high and 3% (34 cases); dielectric constant κ 3% low and 37% (76 cases); Tauc gap 13% low and 23% (31 cases, and 1 with no value). Over amorphous materials of all sorts, they were 1% high and 2% for 50 bond lengths, and 1% high and 13% for 53 coordination numbers. No formation energy or thermal conductivity was compared.", "properties": {"density": {"bar": "met", "least_change_taken_as_resolved": "12%"}, "Young's modulus": {"bar": "missed, with an error in a change of 21% (23% among films), against a bar of 11% and 64% for predicting no change", "least_change_taken_as_resolved": "26%"}, "refractive index": {"bar": "missed, with an error in a change of 4.1% among films, against a bar of 3.5% and 19% for predicting no change", "least_change_taken_as_resolved": "7%"}, "dielectric constant κ": {"bar": "missed, with an error in a change of 37% (45% among films), against a bar of 15% and 90% for predicting no change", "least_change_taken_as_resolved": "57%"}, "Tauc gap": {"bar": "missed, with an error in a change of 23%, against a bar of 9% and 39% for predicting no change", "least_change_taken_as_resolved": "26%"}, "mean bond length": {"bar": "missed, with an error in a change of 2.7% among films, against a bar of 2% and 22% for predicting no change", "least_change_taken_as_resolved": "4%"}, "mean coordination number": {"bar": "missed, with an error in a change of 13% (15% among films), against a bar of 10% and 69% for predicting no change", "least_change_taken_as_resolved": "17%"}}}, "atoms_in_the_cell": {"Hf": 26, "O": 65, "Sc": 6, "Zr": 2}, "density_g_per_cm3": 8.665, "youngs_modulus_gpa": 146.954, "mean_coordination": 6.529, "mean_bond_length_angstrom": 2.122, "formation_energy_ev_per_atom": -3.734, "static_dielectric_constant": 23.732, "refractive_index": 2.134, "tauc_gap_ev": 5.133, "bulk_modulus_gpa": 136.566, "shear_modulus_gpa": 55.637, "electronic_dielectric_constant": 4.416, "hse06_gap_between_levels_at_gamma_ev": 4.891, "failures": [], "structure_from_the_learned_potential": {"cubic_cell_side_angstrom": 10.579, "positions_angstrom": {"Hf": [[6.539, 6.491, 5.109], [3.496, 7.009, 10.075], [9.187, 1.64, 8.107], [6.93, 3.437, 6.192], [7.596, 9.585, 10.228], [7.714, 1.78, 3.199], [4.054, 3.886, 8.58], [9.597, 2.138, 0.498], [5.484, 0.852, 8.349], [6.709, 3.919, 10.572], [2.158, 9.224, 4.967], [2.072, 1.6, 2.745], [2.837, 4.376, 1.275], [10.234, 7.247, 4.958], [7.927, 9.075, 6.678], [5.035, 0.267, 4.877], [1.098, 7.329, 1.919], [10.104, 4.042, 5.609], [8.902, 6.057, 7.954], [10.45, 0.677, 5.229], [2.385, 2.443, 6.122], [8.063, 6.747, 0.623], [0.75, 4.331, 9.199], [9.986, 9.96, 2.046], [4.577, 3.664, 3.875], [0.147, 8.539, 9.146]], "O": [[6.061, 0.251, 2.809], [0.264, 2.178, 9.344], [9.112, 0.147, 6.694], [3.245, 4.172, 5.232], [8.219, 5.134, 6.134], [9.213, 0.061, 9.43], [6.913, 9.836, 8.217], [6.947, 7.202, 7.081], [4.606, 10.387, 6.765], [3.877, 2.772, 2.127], [1.033, 10.579, 3.449], [3.515, 1.727, 4.355], [1.52, 5.445, 2.343], [0.38, 8.808, 0.577], [4.227, 2.335, 7.229], [7.153, 1.891, 7.469], [3.788, 5.877, 8.07], [8.612, 2.658, 5.048], [9.947, 6.431, 1.283], [2.044, 7.953, 9.233], [8.778, 7.939, 9.492], [1.317, 3.119, 1.796], [8.221, 7.777, 4.819], [8.914, 0.146, 3.765], [9.792, 5.347, 4.031], [4.15, 5.234, 2.669], [0.067, 6.259, 8.891], [1.208, 10.223, 8.683], [7.612, 5.543, 9.448], [2.123, 5.505, 10.314], [6.725, 9.787, 5.211], [0.683, 5.767, 6.027], [6.466, 2.655, 1.726], [3.103, 0.594, 1.239], [9.183, 2.845, 2.377], [8.406, 0.604, 1.312], [2.527, 8.102, 6.526], [0.13, 2.149, 6.697], [7.392, 5.108, 1.435], [9.692, 4.101, 7.786], [6.119, 7.456, 3.328], [0.925, 2.598, 4.491], [3.641, 0.422, 9.159], [3.943, 9.409, 4.0], [2.112, 3.902, 7.59], [10.097, 4.108, 0.189], [6.456, 7.758, 10.435], [6.241, 4.593, 4.571], [10.294, 8.226, 3.095], [4.556, 8.176, 8.838], [4.881, 5.134, 10.254], [1.926, 0.431, 5.997], [1.959, 7.461, 3.921], [6.071, 2.145, 4.664], [0.53, 0.817, 1.066], [8.218, 8.713, 1.539], [9.577, 7.8, 7.037], [8.104, 2.602, 9.793], [5.956, 0.132, 10.346], [5.279, 2.535, 9.814], [4.545, 6.657, 5.251], [5.92, 4.466, 7.634], [0.17, 9.201, 5.386], [2.635, 3.062, 10.012], [3.149, 7.596, 1.396]], "Sc": [[4.078, 7.247, 3.284], [3.119, 9.336, 8.032], [7.29, 9.05, 3.362], [5.847, 6.569, 8.618], [2.81, 6.034, 6.285], [10.238, 4.622, 2.186]], "Zr": [[1.936, 1.023, 10.023], [5.087, 1.207, 1.172]]}}, "structure_relaxed_by_dft": {"cubic_cell_side_angstrom": 10.553, "positions_angstrom": {"Hf": [[6.537, 6.469, 5.112], [3.477, 7.0, 10.032], [9.181, 1.655, 8.092], [6.902, 3.42, 6.179], [7.576, 9.554, 10.201], [7.69, 1.774, 3.192], [4.051, 3.861, 8.556], [9.583, 2.134, 0.509], [5.493, 0.837, 8.322], [6.687, 3.907, 0.003], [2.146, 9.206, 4.923], [2.044, 1.606, 2.734], [2.845, 4.376, 1.262], [10.222, 7.232, 4.945], [7.929, 9.068, 6.646], [5.015, 0.268, 4.86], [1.099, 7.3, 1.9], [10.075, 4.036, 5.603], [8.856, 6.044, 7.937], [10.422, 0.679, 5.212], [2.383, 2.438, 6.107], [8.034, 6.727, 0.64], [0.742, 4.334, 9.182], [9.967, 9.924, 2.044], [4.566, 3.644, 3.863], [0.129, 8.517, 9.102]], "O": [[6.046, 0.244, 2.805], [0.269, 2.177, 9.325], [9.096, 0.171, 6.68], [3.23, 4.167, 5.217], [8.194, 5.126, 6.115], [9.197, 0.051, 9.406], [6.906, 9.802, 8.19], [6.961, 7.187, 7.08], [4.6, 10.35, 6.745], [3.85, 2.758, 2.116], [1.032, 10.537, 3.438], [3.507, 1.725, 4.339], [1.518, 5.418, 2.349], [0.375, 8.785, 0.569], [4.253, 2.338, 7.175], [7.14, 1.881, 7.455], [3.777, 5.862, 8.069], [8.59, 2.646, 5.045], [9.92, 6.416, 1.277], [2.031, 7.951, 9.201], [8.741, 7.9, 9.474], [1.299, 3.108, 1.747], [8.211, 7.766, 4.811], [8.895, 0.143, 3.762], [9.766, 5.337, 4.028], [4.15, 5.218, 2.669], [0.062, 6.247, 8.856], [1.201, 10.21, 8.658], [7.583, 5.52, 9.446], [2.085, 5.515, 10.303], [6.708, 9.767, 5.2], [0.681, 5.746, 6.027], [6.429, 2.649, 1.734], [3.092, 0.579, 1.234], [9.169, 2.831, 2.389], [8.38, 0.607, 1.316], [2.508, 8.082, 6.496], [0.16, 2.162, 6.675], [7.398, 5.072, 1.454], [9.643, 4.074, 7.773], [6.115, 7.419, 3.317], [0.925, 2.569, 4.455], [3.628, 0.45, 9.112], [3.941, 9.376, 3.978], [2.114, 3.88, 7.585], [10.052, 4.11, 0.18], [6.414, 7.734, 10.418], [6.217, 4.581, 4.568], [10.276, 8.196, 3.087], [4.54, 8.169, 8.791], [4.846, 5.096, 10.256], [1.936, 0.424, 5.975], [1.948, 7.426, 3.916], [6.054, 2.132, 4.655], [0.531, 0.815, 1.084], [8.196, 8.691, 1.539], [9.568, 7.792, 7.036], [8.082, 2.588, 9.78], [5.943, 0.124, 10.306], [5.273, 2.519, 9.778], [4.547, 6.651, 5.254], [5.917, 4.479, 7.623], [0.158, 9.184, 5.372], [2.642, 3.07, 9.991], [3.142, 7.568, 1.393]], "Sc": [[4.078, 7.22, 3.27], [3.098, 9.331, 7.989], [7.257, 9.028, 3.35], [5.83, 6.575, 8.597], [2.804, 6.031, 6.276], [10.203, 4.612, 2.178]], "Zr": [[1.933, 1.024, 10.001], [5.062, 1.195, 1.152]]}}, "run_times": ["melt and quench on the learned potential PET-MAD-S 1.6 (with VASP's single points, to correct its pressure), 6 runs (99 atoms): 7,418 to 11,826 s each on 4 vCPUs (AMD EPYC).", "r²SCAN+rVV10 relaxation in VASP, 6 runs (99 atoms): 597 to 2,072 s each on 16 vCPUs (AMD EPYC, Intel Xeon).", "r²SCAN response to a field in VASP, 4 runs (99 atoms): 1,977 to 2,733 s each on 16 vCPUs (AMD EPYC).", "r²SCAN+rVV10 force constants in VASP, 4 runs (99 atoms): 685 to 1,197 s each on 16 vCPUs (AMD EPYC, Intel Xeon).", "r²SCAN+rVV10 elastic constants in VASP, 6 runs (99 atoms): 1,379 to 2,076 s each on 16 vCPUs (AMD EPYC, Intel Xeon).", "HSE06 levels in VASP, 4 runs (99 atoms): 198 to 399 s each on 16 vCPUs (AMD EPYC, Intel Xeon).", "r²SCAN optical spectrum in VASP, 4 runs (99 atoms): 641 to 1,258 s each on 16 vCPUs (AMD EPYC, Intel Xeon)."]}